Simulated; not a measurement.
{"material": "amorphous SiO₂/largely crystalline HfO₂ with an oxide layer of 50% Be and 50% Ga", "family": "dipole layers between amorphous silica and largely crystalline hafnia", "design": {"dopant": "Be", "codopant": "Ga", "share": 50}, "added_cations_1e14_per_cm2": {"Be": 3.63, "Ga": 3.63}, "method": "Learned potentials made this structure. NEP89 quenched the two films, and PET-MAD relaxed them, and then, with every mass set to 25 u, melted the middle of the stack at 5000 K, held it at 3200 K for 4.5 ps, cooled it to 1400 K in 9 ps and then to 100 K, and relaxed it. r²SCAN at 500 eV (PAW, Γ point, dipole correction) then relaxed it for up to 12 steps, towards 0.12 eV/Å. Atoms tagged 0 stayed where the potentials put them, and those tagged 2 moved as one body. The undoped stacks' and crystalline oxides' values were calculated beforehand in the DFT code, with the same PAW files. A threshold shift is the vacuum step of a blank, which is the same stack with a layer of HfO₂, less this stack's.", "check_against_measurements": "This method missed its check: for six elements, differences between mean shifts were 0.32 V off, where 0.25 was allowed and predicting no change gives 0.44. That supports a large change's direction, and not its size. The other quantities are unchecked. No measured shift was compared for Be. No measured shift was compared for Ga.", "limits": "There is no silicon channel, gate metal or fixed charge, and the layer was put at the interface by hand. The potentials have no explicit long-range electrostatics. PET-MAD's energies favour large dipoles more than r²SCAN's do, so it probably exaggerates differences between layers. The slab's free faces can set its gap. The melt's height is fixed by an assumed volume for each oxide, which the added thickness mostly repeats.", "note": "This is one small glass. Its step scatters from glass to glass by 0.6 to 1.2 V, depending on the layer, so only the mean of many is a prediction. A state's shares are as the DFT code divides it among the atoms, and another division would give other shares.", "zero_of_the_shifts": "The blank only adds HfO₂ to HfO₂, which should shift nothing, yet its vacuum step lies 0.26 ± 0.05 V from that of the stack with no layer, for an unknown cause. So the zero of these shifts is unsure by about that much, and those from the blank were mostly more negative than the measured ones.", "threshold_shift_of_all_cells_V": {"mean": 0.03, "standard_error": 0.076, "cells": 126, "mean_from_the_stack_with_no_layer": 0.293}, "r2SCAN": {"vacuum_step_hafnia_less_silica_eV": -0.99, "slab_gap_eV": 4.011, "highest_filled_state_shares": {"Si": 0.0, "O": 0.95, "Hf": 0.05, "Be": 0.0, "Ga": 0.0}, "lowest_empty_state_shares": {"Si": 0.09, "O": 0.56, "Hf": 0.14, "Be": 0.01, "Ga": 0.2}, "threshold_shift_V": -0.637, "largest_force_left_eV_per_angstrom": 0.091, "dopants": {"Be": {"effective_coordination_number": 3.08, "oxygen_bond_angstrom": 1.563, "share_of_its_oxygens_on_Si": 0.38, "share_of_its_oxygens_on_Hf": 0.69}, "Ga": {"effective_coordination_number": 3.65, "oxygen_bond_angstrom": 1.838, "share_of_its_oxygens_on_Si": 0.93, "share_of_its_oxygens_on_Hf": 0.2}}, "Si_O_Si_bridges": 34, "oxygens_on_one_Si": 28, "O_O_bonds": 0}, "structure_from_the_learned_potentials": {"cell_angstrom": [10.5, 10.5, 28.0], "elements": "Si Si O O Si O O Si O Si Si Si O O O O Si Si O O O O Si O O O O O Si O Si O O O O O Si O Si O Si O O O O O O O O O Si O Si Si Si Si O Si O O O O O Si Si O O O O O O Si O O O O O O Hf O O O O O Hf O O Hf O Hf O O Hf O O O Hf Hf O Hf Hf O O Hf O O O O Hf Hf O Hf Hf Hf O O O O Hf O O O O O O O Hf O Hf Hf O O Hf O O O O Hf Hf Hf O Hf O O O Be O O Ga Be O Ga O O Be Ga Ga O O O O Be", "tags": "100111101110010111010010101001011010100111000111111010001110000100111010112212212112222221111121121222211212222121211112221111112122212121211122111111111111111111", "positions_angstrom": [[6.633, 2.764, 16.177], [10.06, 7.42, 6.212], [2.42, 7.739, 7.35], [3.558, 8.445, 9.825], [9.486, 1.773, 13.49], [0.625, 3.376, 9.352], [8.89, 6.538, 12.168], [6.4, 3.985, 6.758], [5.314, 10.238, 10.288], [2.571, 9.479, 13.346], [1.393, 7.928, 18.237], [7.18, 6.887, 5.906], [9.618, 8.591, 7.264], [6.74, 8.141, 11.891], [2.889, 2.609, 8.275], [0.586, 9.554, 9.77], [10.455, 6.139, 12.053], [7.326, 4.521, 9.574], [6.654, 5.325, 5.816], [8.315, 8.361, 13.969], [2.307, 5.9, 5.555], [6.117, 7.909, 5.175], [5.042, 3.603, 11.112], [0.992, 3.598, 6.749], [3.994, 4.154, 9.997], [8.722, 7.001, 5.346], [9.291, 9.054, 11.606], [6.251, 1.048, 8.322], [8.091, 9.01, 7.629], [8.546, 5.384, 14.821], [3.432, 8.661, 8.201], [1.281, 9.395, 12.388], [2.525, 0.174, 14.373], [0.709, 1.144, 8.196], [6.619, 5.934, 9.961], [4.889, 4.062, 7.328], [8.29, 8.071, 12.407], [2.571, 5.163, 8.029], [4.986, 8.916, 5.8], [2.611, 0.47, 10.454], [1.603, 0.151, 9.15], [4.97, 2.179, 11.907], [0.806, 8.001, 5.308], [0.138, 6.085, 6.973], [6.625, 2.439, 6.177], [2.628, 3.512, 13.99], [10.225, 1.898, 12.027], [4.805, 7.113, 12.897], [8.702, 4.308, 10.337], [7.684, 9.455, 9.117], [3.811, 9.872, 10.655], [2.778, 10.134, 8.193], [0.336, 8.85, 11.194], [1.266, 2.675, 8.084], [3.678, 4.028, 8.395], [6.469, 0.862, 6.698], [10.169, 3.131, 14.242], [2.721, 4.213, 15.446], [1.141, 4.762, 15.695], [7.447, 4.266, 7.958], [7.717, 10.283, 6.642], [4.834, 8.659, 7.406], [3.55, 8.438, 5.114], [6.724, 0.169, 9.61], [1.484, 5.181, 6.803], [7.299, 7.582, 7.392], [0.386, 4.583, 11.717], [7.578, 0.893, 10.748], [6.398, 3.304, 10.215], [5.354, 0.035, 5.773], [2.694, 8.081, 14.222], [2.321, 7.546, 5.736], [1.858, 6.678, 17.301], [0.709, 6.042, 13.534], [3.639, 4.372, 22.835], [6.084, 7.867, 22.883], [7.531, 0.937, 19.308], [6.404, 6.115, 21.071], [7.521, 0.867, 21.351], [2.369, 4.331, 19.157], [3.683, 6.112, 20.875], [5.386, 9.117, 14.279], [2.813, 7.936, 19.163], [8.938, 9.614, 20.874], [7.522, 4.366, 21.357], [8.892, 7.867, 22.832], [3.638, 0.868, 22.826], [2.273, 7.864, 21.353], [6.08, 0.862, 22.876], [10.394, 10.267, 16.278], [10.377, 3.214, 17.965], [1.48, 9.351, 17.516], [3.614, 9.867, 18.468], [5.582, 9.956, 18.239], [8.886, 0.869, 22.827], [4.263, 8.315, 16.619], [8.417, 7.533, 15.728], [10.186, 6.114, 22.46], [9.199, 8.412, 17.503], [2.273, 4.366, 21.357], [4.938, 9.612, 22.454], [6.403, 2.617, 21.069], [1.158, 9.615, 21.073], [9.053, 6.646, 18.853], [5.411, 4.712, 12.208], [6.083, 4.362, 22.886], [7.225, 9.175, 16.396], [8.932, 2.62, 20.875], [4.935, 6.113, 22.462], [2.27, 0.867, 21.355], [3.682, 2.623, 20.876], [3.48, 5.889, 18.737], [7.524, 7.864, 21.356], [4.701, 7.246, 14.965], [1.154, 6.114, 21.066], [9.816, 0.555, 14.514], [0.028, 8.213, 15.419], [6.524, 6.631, 15.479], [1.803, 2.558, 18.097], [8.89, 4.372, 22.832], [3.686, 9.612, 20.87], [1.153, 2.615, 21.065], [2.466, 0.954, 19.144], [3.41, 5.689, 15.356], [1.26, 1.282, 16.49], [8.308, 2.815, 16.394], [5.439, 10.064, 16.032], [3.693, 0.448, 16.756], [10.185, 9.614, 22.462], [9.681, 4.208, 15.978], [0.834, 7.862, 22.882], [0.829, 0.867, 22.884], [4.935, 2.615, 22.461], [7.491, 7.795, 19.249], [0.833, 4.363, 22.883], [7.808, 4.486, 19.121], [3.642, 7.866, 22.825], [7.694, 9.641, 18.342], [10.184, 2.615, 22.459], [1.445, 6.901, 15.238], [7.896, 2.07, 13.356], [8.478, 2.495, 18.547], [6.409, 9.613, 21.063], [8.932, 6.117, 20.874], [9.186, 0.559, 17.598], [6.354, 4.344, 18.444], [5.217, 5.328, 18.344], [6.166, 1.349, 15.642], [1.029, 4.002, 13.342], [2.558, 0.748, 15.771], [6.182, 4.017, 15.322], [5.898, 6.352, 11.585], [3.087, 3.338, 16.729], [3.878, 9.508, 12.267], [7.022, 5.222, 15.035], [6.77, 1.891, 11.985], [10.026, 3.175, 10.715], [6.397, 2.925, 17.805], [0.639, 7.238, 11.096], [9.308, 5.898, 17.059], [0.268, 7.529, 19.274], [5.365, 8.586, 12.798]]}, "structure_after_r2SCAN": {"cell_angstrom": [10.5, 10.5, 28.0], "elements": "Si Si O O Si O O Si O Si Si Si O O O O Si Si O O O O Si O O O O O Si O Si O O O O O Si O Si O Si O O O O O O O O O Si O Si Si Si Si O Si O O O O O Si Si O O O O O O Si O O O O O O Hf O O O O O Hf O O Hf O Hf O O Hf O O O Hf Hf O Hf Hf O O Hf O O O O Hf Hf O Hf Hf Hf O O O O Hf O O O O O O O Hf O Hf Hf O O Hf O O O O Hf Hf Hf O Hf O O O Be O O Ga Be O Ga O O Be Ga Ga O O O O Be", "tags": "100111101110010111010010101001011010100111000111111010001110000100111010112212212112222221111121121222211212222121211112221111112122212121211122111111111111111111", "positions_angstrom": [[6.524, 3.189, 16.236], [10.06, 7.42, 6.212], [2.42, 7.739, 7.35], [3.598, 8.491, 9.835], [9.449, 2.106, 13.533], [0.678, 3.396, 9.367], [8.847, 6.761, 12.18], [6.4, 3.985, 6.758], [5.35, 10.296, 10.328], [2.561, 9.765, 13.38], [1.32, 8.369, 18.275], [7.18, 6.887, 5.906], [9.618, 8.591, 7.264], [6.701, 8.339, 11.872], [2.889, 2.609, 8.275], [0.576, 9.678, 9.824], [10.422, 6.388, 12.126], [7.356, 4.679, 9.564], [6.654, 5.325, 5.816], [8.211, 8.613, 13.976], [2.307, 5.9, 5.555], [6.117, 7.909, 5.175], [5.052, 3.736, 11.136], [0.992, 3.598, 6.749], [4.04, 4.175, 9.958], [8.722, 7.001, 5.346], [9.264, 9.285, 11.668], [6.251, 1.048, 8.322], [8.091, 9.01, 7.629], [8.455, 5.774, 14.9], [3.432, 8.661, 8.201], [1.237, 9.722, 12.457], [2.577, 0.493, 14.379], [0.709, 1.144, 8.196], [6.585, 6.056, 9.964], [4.889, 4.062, 7.328], [8.239, 8.289, 12.421], [2.571, 5.163, 8.029], [4.986, 8.916, 5.8], [2.658, 0.542, 10.42], [1.628, 0.197, 9.155], [5.012, 2.309, 11.905], [0.806, 8.001, 5.308], [0.138, 6.085, 6.973], [6.625, 2.439, 6.177], [2.565, 3.848, 14.073], [10.283, 2.254, 12.12], [4.897, 7.298, 13.05], [8.788, 4.574, 10.236], [7.689, 9.461, 9.118], [3.837, 9.933, 10.654], [2.778, 10.134, 8.193], [0.316, 9.089, 11.292], [1.266, 2.675, 8.084], [3.678, 4.028, 8.395], [6.469, 0.862, 6.698], [10.064, 3.486, 14.308], [2.665, 4.573, 15.516], [1.094, 5.1, 15.814], [7.447, 4.266, 7.958], [7.717, 10.283, 6.642], [4.834, 8.659, 7.406], [3.55, 8.438, 5.114], [6.751, 0.193, 9.616], [1.484, 5.181, 6.803], [7.299, 7.582, 7.392], [0.413, 4.866, 11.735], [7.624, 0.979, 10.698], [6.506, 3.472, 10.345], [5.354, 0.035, 5.773], [2.642, 8.376, 14.268], [2.321, 7.546, 5.736], [1.792, 7.119, 17.343], [0.588, 6.288, 13.636], [3.549, 4.849, 22.884], [5.995, 8.343, 22.931], [7.454, 1.392, 19.354], [6.314, 6.591, 21.119], [7.431, 1.343, 21.399], [2.279, 4.788, 19.183], [3.594, 6.588, 20.923], [5.338, 9.424, 14.314], [2.723, 8.404, 19.211], [8.848, 10.091, 20.922], [7.432, 4.842, 21.405], [8.802, 8.344, 22.88], [3.548, 1.344, 22.874], [2.183, 8.34, 21.401], [5.99, 1.339, 22.924], [10.325, 10.674, 16.346], [10.291, 3.606, 18.006], [1.403, 9.791, 17.558], [3.547, 10.321, 18.502], [5.514, 10.401, 18.254], [8.796, 1.345, 22.876], [4.2, 8.716, 16.687], [8.341, 7.925, 15.794], [10.096, 6.591, 22.508], [9.12, 8.839, 17.552], [2.183, 4.842, 21.405], [4.848, 10.089, 22.503], [6.313, 3.093, 21.117], [1.068, 10.092, 21.121], [8.968, 7.096, 18.899], [5.261, 4.924, 12.174], [5.994, 4.838, 22.935], [7.166, 9.608, 16.412], [8.842, 3.096, 20.923], [4.845, 6.59, 22.511], [2.18, 1.343, 21.403], [3.593, 3.099, 20.924], [3.393, 6.35, 18.797], [7.434, 8.341, 21.404], [4.657, 7.585, 15.092], [1.064, 6.591, 21.114], [9.765, 0.894, 14.551], [-0.033, 8.585, 15.462], [6.464, 7.001, 15.691], [1.738, 2.991, 18.121], [8.8, 4.849, 22.881], [3.596, 10.089, 20.918], [1.063, 3.092, 21.114], [2.379, 1.406, 19.178], [3.336, 6.052, 15.432], [1.199, 1.688, 16.483], [8.2, 3.257, 16.45], [5.359, 10.456, 16.032], [3.617, 0.846, 16.778], [10.095, 10.09, 22.51], [9.608, 4.605, 16.04], [0.745, 8.339, 22.931], [0.739, 1.343, 22.932], [4.845, 3.092, 22.51], [7.414, 8.266, 19.296], [0.743, 4.839, 22.931], [7.704, 4.955, 19.165], [3.552, 8.342, 22.873], [7.606, 10.097, 18.37], [10.094, 3.092, 22.508], [1.35, 7.243, 15.284], [7.875, 2.346, 13.282], [8.385, 2.948, 18.606], [6.319, 10.09, 21.111], [8.842, 6.593, 20.922], [9.101, 0.993, 17.629], [6.259, 4.799, 18.488], [5.121, 5.785, 18.392], [6.093, 1.756, 15.717], [0.968, 4.235, 13.378], [2.501, 1.135, 15.766], [6.074, 4.423, 15.353], [5.858, 6.537, 11.607], [3.069, 3.692, 16.78], [3.845, 9.632, 12.278], [6.944, 5.624, 15.149], [6.828, 2.055, 11.874], [10.08, 3.452, 10.73], [6.288, 3.38, 17.86], [0.661, 7.492, 11.23], [9.269, 6.309, 17.121], [0.192, 7.968, 19.309], [5.37, 8.785, 12.872]]}, "run_times": ["melt and quench of 2 cells with the learned potential PET-MAD, 64 runs (162 atoms): 2,162 to 5,181 s each on 4 vCPUs (AMD EPYC, Intel Xeon).", "r²SCAN relaxation, 127 runs (162 atoms): 99 to 544 s each on 16 vCPUs (AMD EPYC, Intel Xeon).", "HSE06 single point, 4 runs (162 atoms): 390 to 727 s each on 16 vCPUs (AMD EPYC, Intel Xeon)."]}